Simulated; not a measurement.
{"formula": "Zn2MnWO6", "space_group": "P2_1/c", "property": "magnetic ordering temperature, exchange couplings and magnons", "method": {"name": "r²SCAN+U (U = 1.7 eV on Mn and 3 eV on W) fit to collinear orders' energies, with a classical Monte Carlo", "program": "The DFT code and UppASD 6.0.2", "known_error": "On oxides and fluorides with a U it was mostly too low, and came within a quarter of the measured ordering temperature for 7 of 9 in our first test but only 1 of 11 in a second, where it gave 0.1 to 2 times the measured one, and it was far too high for a ferromagnetic iodide."}, "notes": ["The couplings are from the energies of collinear orders, with the relaxed crystal held. 18 runs were made, in cells of up to 40 atoms. The k-meshes have 24 to 48 points.", "The magnons are from linear spin-wave theory without anisotropy.", "The Curie–Weiss temperature is much rougher than an ordering temperature, and can have the wrong sign where couplings compete.", "A coupling's neighbours are the number of such pairs that an atom of its first site has, on average.", "With the same couplings, quantum spins S would have mean-field and Curie–Weiss temperatures (S + 1)/S times as large as these classical ones.", "With a U the couplings and magnons may still be too strong. Classical spins order too low, which can hide that in the temperature.", "The values leave out spin–orbit coupling.", "The remaining notes are on the crystal's structure and ground state.", "In our tests on oxides of divalent Mn or Ni, the gap in r²SCAN with a U was mostly too narrow, by up to 1.8 eV.", "With spin–orbit coupling a gap in r²SCAN+U is usually too narrow, so it needn't be nearer the real one than the gap without.", "r²SCAN+U can choose the wrong magnetic order, or give one to a crystal that really has none."], "caution": "The crystal's structure or ground state is in some doubt; see the notes after the results.", "structure": {"cell": {"a": 5.244, "b": 5.235, "c": 9.324, "beta": 122.7}, "sites": [["Zn", "4e", 0.2231, 0.0249, 0.7384], ["Mn", "2a", 0, 0, 0], ["W", "2d", 0.5, 0, 0.5], ["O", "4e", 0.1541, 0.1044, 0.2729], ["O", "4e", 0.234, 0.6607, 0.0524], ["O", "4e", 0.4469, 0.191, 0.0881]], "relaxed_in": "r²SCAN+U (U = 1.7 eV on Mn and 3 eV on W)", "starting_structure": "a calculated one from the Alexandria database"}, "values": {"neel_temperature_K": 8.6, "mean_field_temperature_K": 12, "curie_weiss_temperature_K": -16, "model_keeps_the_order": true, "magnon_bandwidth_meV": 1.4, "fastest_magnon_speed_km_per_s": 0.93, "slowest_magnon_speed_km_per_s": 0.38, "mean_spins_with_what_they_induce_μB": {"Mn": 5.0}, "chief_couplings": [{"pair": "Mn–Mn", "distance_Å": 5.24, "neighbours": 2, "spins": "opposed", "J_meV": -0.71}, {"pair": "Mn–Mn", "distance_Å": 5.24, "neighbours": 2, "spins": "parallel", "J_meV": -0.15}, {"pair": "Mn–Mn", "distance_Å": 5.35, "neighbours": 4, "spins": "opposed", "J_meV": -0.2}, {"pair": "Mn–Mn", "distance_Å": 5.45, "neighbours": 4, "spins": "parallel", "J_meV": -0.07}, {"pair": "Mn–Mn", "distance_Å": 7.41, "neighbours": 2, "spins": "opposed", "J_meV": -0.29}, {"pair": "Mn–Mn", "distance_Å": 7.85, "neighbours": 2, "spins": "opposed", "J_meV": -0.37}]}, "ground_state": {"method": "r²SCAN+U", "program": "dft", "energy_above_hull_meV_per_atom": 101, "magnetic_order": "antiferromagnetic"}, "notes_on_the_results": {"notes": ["They are fitted to E = −Σ J e·e over pairs of unit vectors, so a positive J favours parallel spins. There are 7 couplings, out to 9.3 Å, which take in those of longer bonds. Of the couplings, 1 is too small to tell from none, and taken as none. The fit has no separate term for 5 bonds within that reach, the shortest at 7.41 Å, so their couplings are either missing or taken in by others. The fit misses the energies by 0.02 meV per spin, where those energies span 3.5 meV per spin.", "All of one atom's couplings add up to: Mn +2.98 meV. In such a sum each counts as positive where it favours this order. In the model, parallel spins lie 3.5 meV per spin above this order, with the structure held.", "In the model this order is stable against every small turn, so no spiral, canting or other order lies lower.", "The remaining notes are on the crystal's structure and ground state.", "Another structure of this formula, one from the Materials Project in space group R3, lies 32 meV per atom below the crystal.", "The ground state's band edges weren't searched for again with spin–orbit coupling, so its gap with that may be too wide."]}, "run_times": {"this_property": ["r²SCAN+U single point, 17 runs (spin-polarised): from 9 s (20 atoms, 48 k-points) to 39 s (40 atoms, 24 k-points) on 16 vCPUs, summing to 4.5 min.", "r²SCAN+U single point (20 atoms, 48 k-points, spin-polarised): 14 s on 4 vCPUs (AMD EPYC).", "UppASD, classical Heisenberg Monte Carlo temperature scan with the model's ground state and spin waves (4 spins and 32 couplings per cell, supercells of some thousands of spins): 16 s on 16 vCPUs (Intel Xeon).", "Together these used 78 vCPU-minutes."]}}